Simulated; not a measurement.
{"series": "N on P's site in different crystals, at a charge of 0, as a scatterer of heat", "what_changes": "the host, in order of its own conductivity", "about": "These values are gathered from the members' own records, and the series may have further members that aren't given here. A pair of members is compared in the methods that have both. The methods disagree on it if two put it in opposite orders, each by more than any stated margin, and it's otherwise too close to tell if one is within that margin. Signs are counted likewise. A percentage is null where the mean size is within the margin. Agreement between methods doesn't show that they're right.", "quantities": [{"quantity": "the thermal resistivity that 1e20 defects per cm³ add at 300 K, in m K/kW", "methods_and_checks": ["Each value is from VASP's force constants in that method, our T-matrix for one defect, and phono3py's Boltzmann equation, with our own sum over the three lowest branches. HSE06 and PBEsol take part of their force constants from r²SCAN, so the three aren't independent. Scattering by free carriers is left out, and for dopants that give them the measured added resistivity is typically four times r²SCAN's. For other impurities r²SCAN's is typically off by a factor of 1.6, either way. Both missed our pass mark of 1.5. Defects nearly always lower the conductivity, so the tally of signs says little here."], "members": [{"member": "InP", "r²SCAN": 8.57, "HSE06": 7.48, "PBEsol": 9.65}, {"member": "GaP", "r²SCAN": 2.95, "HSE06": 3.04, "PBEsol": 3.76}, {"member": "AlP", "r²SCAN": 4.4, "HSE06": 4.1, "PBEsol": 4.07}, {"member": "BP", "r²SCAN": 0.685, "HSE06": 0.702, "PBEsol": 0.731}], "agreement": {"all methods": {"on_each_member's_sign": {"agree": 4, "disagree": 0}, "on_each_pair's_order": {"agree": 6, "disagree": 0}}, "HSE06 against r²SCAN": {"on_each_member's_sign": {"agree": 4, "disagree": 0}, "on_each_pair's_order": {"agree": 6, "disagree": 0}, "mean_difference": -0.321, "mean_absolute_difference_as_percent_of_the_mean_size": 9.0, "mean_absolute_difference_in_changes_between_members_as_percent_of_their_mean_size": 15.4}, "PBEsol against r²SCAN": {"on_each_member's_sign": {"agree": 4, "disagree": 0}, "on_each_pair's_order": {"agree": 6, "disagree": 0}, "mean_difference": 0.401, "mean_absolute_difference_as_percent_of_the_mean_size": 13.6, "mean_absolute_difference_in_changes_between_members_as_percent_of_their_mean_size": 19.9}}}, {"quantity": "the fall in the conductivity, as a mean over directions, at 300 K with 1e20 defects per cm³, in per cent", "methods_and_checks": ["Each value is from VASP's force constants in that method, our T-matrix for one defect, and phono3py's Boltzmann equation, with our own sum over the three lowest branches. HSE06 and PBEsol take part of their force constants from r²SCAN, so the three aren't independent. Scattering by free carriers is left out, and for dopants that give them the measured added resistivity is typically four times r²SCAN's. For other impurities r²SCAN's is typically off by a factor of 1.6, either way. Both missed our pass mark of 1.5. Defects nearly always lower the conductivity, so the tally of signs says little here."], "members": [{"member": "InP", "r²SCAN": 35.2, "HSE06": 34.4, "PBEsol": 33.6}, {"member": "GaP", "r²SCAN": 23.3, "HSE06": 25.6, "PBEsol": 27.0}, {"member": "AlP", "r²SCAN": 32.1, "HSE06": 30.5, "PBEsol": 25.5}, {"member": "BP", "r²SCAN": 23.6, "HSE06": 26.5, "PBEsol": 25.8}], "agreement": {"margin": 1.0, "all methods": {"on_each_member's_sign": {"agree": 4, "disagree": 0}, "on_each_pair's_order": {"agree": 3, "disagree": 1, "too_close_to_tell": 2}}, "HSE06 against r²SCAN": {"on_each_member's_sign": {"agree": 4, "disagree": 0}, "on_each_pair's_order": {"agree": 5, "disagree": 0, "too_close_to_tell": 1}, "mean_difference": 0.7, "mean_absolute_difference_as_percent_of_the_mean_size": 6.7, "mean_absolute_difference_in_changes_between_members_as_percent_of_their_mean_size": 37.6}, "PBEsol against r²SCAN": {"on_each_member's_sign": {"agree": 4, "disagree": 0}, "on_each_pair's_order": {"agree": 3, "disagree": 1, "too_close_to_tell": 2}, "mean_difference": -0.575, "mean_absolute_difference_as_percent_of_the_mean_size": 12.3, "mean_absolute_difference_in_changes_between_members_as_percent_of_their_mean_size": 78.5}}}, {"quantity": "the guest's mean stiffness against being moved alone, as a change in per cent from that of the atom that it replaces", "methods_and_checks": ["Each value is from VASP's force constants in that method, our T-matrix for one defect, and phono3py's Boltzmann equation, with our own sum over the three lowest branches. HSE06 and PBEsol take part of their force constants from r²SCAN, so the three aren't independent. Scattering by free carriers is left out, and for dopants that give them the measured added resistivity is typically four times r²SCAN's. For other impurities r²SCAN's is typically off by a factor of 1.6, either way. Both missed our pass mark of 1.5."], "members": [{"member": "InP", "r²SCAN": 1.0, "HSE06": 1.0, "PBEsol": 2.0}, {"member": "GaP", "r²SCAN": -6.0, "HSE06": -4.0, "PBEsol": -3.0}, {"member": "AlP", "r²SCAN": -1.0, "HSE06": 0.0, "PBEsol": 1.0}, {"member": "BP", "r²SCAN": -21.0, "HSE06": -16.0, "PBEsol": -16.0}], "agreement": {"margin": 2.0, "all methods": {"on_each_member's_sign": {"agree": 2, "disagree": 0, "too_close_to_tell": 2}, "on_each_pair's_order": {"agree": 5, "disagree": 0, "too_close_to_tell": 1}}, "HSE06 against r²SCAN": {"on_each_member's_sign": {"agree": 2, "disagree": 0, "too_close_to_tell": 2}, "on_each_pair's_order": {"agree": 5, "disagree": 0, "too_close_to_tell": 1}, "mean_difference": 2.0, "mean_absolute_difference_as_percent_of_the_mean_size": 27.6, "mean_absolute_difference_in_changes_between_members_as_percent_of_their_mean_size": 22.5}, "PBEsol against r²SCAN": {"on_each_member's_sign": {"agree": 2, "disagree": 0, "too_close_to_tell": 2}, "on_each_pair's_order": {"agree": 5, "disagree": 0, "too_close_to_tell": 1}, "mean_difference": 2.75, "mean_absolute_difference_as_percent_of_the_mean_size": 37.9, "mean_absolute_difference_in_changes_between_members_as_percent_of_their_mean_size": 18.3}}}]}